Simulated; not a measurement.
{"formula": "Ti2SnN", "space_group": "R3m", "property": "optical response and colour of a metal", "method": {"name": "r²SCAN", "program": "dft", "known_error": "In our tests on 21 metals, its reflectance near 633 nm missed the measured one by 4 percentage points in the median, but by 19 to 28 in copper, TiN and AuAl₂, and in an earlier test by 38 in VN."}, "notes": ["The spectrum is that of independent particles, without local fields or spin–orbit coupling. The free electrons' damping isn't calculated, but taken as 0.1 eV. The transitions between bands are smeared by 0.1 eV, and their lifetimes, which would smooth peaks and dips, are left out.", "A reflectance is a flat surface's at normal incidence, and the colour is that of its mirror reflection in daylight. They and ε are means over polarisations. The film is free-standing and has that mean ε, and the sunlight is AM1.5G. The sphere is far smaller than the wavelength, and a value for a range is a mean over photon energy.", "The lowest plasmon is taken as the first energy at which ε₁ rises through zero with an ε₂ under 2, or under 5 if that zero is sharp. The strongest peak of energy loss can lie far higher. Over 8 eV ε₁ often grazes zero, so the plasmon can be many eV wide, and another zero could have counted. Its energy hasn't been tested against measurement."], "structure": {"cell": {"a": 3.092, "c": 20.69}, "sites": [["Ti", "3a", 0, 0, 0], ["Ti", "3a", 0, 0, 0.2239], ["Sn", "3a", 0, 0, 0.4444], ["N", "3a", 0, 0, 0.6129]], "relaxed_in": "r²SCAN", "starting_structure": "a calculated one from the Alexandria database"}, "values": {"unscreened_plasma_energy_of_free_electrons_eV": 4.53, "least_unscreened_plasma_energy_over_polarisations_eV": 2.66, "polarisation_of_plasmon_and_onset": "across c", "lowest_plasmon_eV": 15.44, "interband_onset_eV": null, "reflectance_percent": {"450 nm": 49, "550 nm": 50, "633 nm": 50, "650 nm": 50}, "permittivity_at_633_nm": {"ε1": 4.3, "ε2": 18}, "interband_ε2": {"0.5 eV": 49, "0.75 eV": 47, "1 eV": 32, "1.25 eV": 23, "1.5 eV": 18, "2 eV": 18, "3 eV": 13, "5 eV": 12}, "colour_CIELAB": {"L*": 76, "a*": 0, "b*": 2, "C*": 2}, "sunlight_absorbed_by_an_opaque_piece_percent": 44, "daylight_through_a_10_nm_film_percent": 24, "width_of_hyperbolic_range_eV": 0.0, "absorption_of_a_small_sphere_in_water_um2_per_um3": {"400 to 700 nm": 14, "700 to 1350 nm": 6.4}, "mean_interband_ε2_from_800_to_2500_nm": 35}, "ground_state": {"method": "r²SCAN", "program": "dft", "energy_above_hull_meV_per_atom": 30, "magnetic_order": "none"}, "notes_on_the_results": {"notes": ["The free electrons' plasma energy is 4.53 eV (5.2 across c and 2.7 along c). The plasmon is given for light polarised across c, where the crystal conducts best. That polarisation's ε₁ first rises through zero at 1.54 eV, but with an ε₂ of 16 that is too damped to count as a plasmon. The lowest zero that is sharp, or has little loss, is the plasmon at 15.44 eV.", "Up to 8 eV, the mean ε₂ of the transitions between bands has local peaks of 61 at 0.6 eV and 7.9 at 7.0 eV. For light polarised across c, the ε₂ of the transitions between bands is already over 1 at 0.3 eV, the lowest energy that is looked at, so no onset is given. A clear window, in which it stays under 1 just above the plasmon, is looked for only where the plasmon lies under 5 eV.", "At 633 nm, by axis, ε is 7.6 + 18i across c and −2.3 + 19i along c. Depending on the polarisation, it reflects 47% across c and 55% along c, a contrast of 8 points.", "The absorption of a small sphere of it in water has no strong, clear peak between 0.5 and 5 eV, but rises to 45 μm² per μm³ by 5 eV. The sphere's plasmon needs ε₁ near −3.5 and a small ε₂.", "From 1.54 eV to 2.30 eV, ε₁ is negative for one polarisation and positive for another, and that is the widest of several such stretches. But to count as hyperbolic it has to be larger in size than ε₂ in both, and no such range is 0.05 eV wide. Within that stretch it comes nearest at 2.08 eV, where ε is 7.2 + 21i across c and −2.6 + 16i along c.", "The remaining notes are on the crystal's structure and ground state.", "Another structure of this formula, one from OQMD in space group P6_3/mmc, lies 20 meV per atom below the crystal."]}, "run_times": {"this_property": ["r²SCAN single point with independent-particle optics (4 atoms, 1,323 k-points, 52 bands, k·p interpolation between the k-points): 38 s on 4 vCPUs (Intel Xeon)."]}}